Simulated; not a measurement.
{"formula": "Cu2InBSe4", "space_group": "I-4", "property": "point defect", "of": {"defect": "Sn on In's site"}, "method": {"name": "HSE06 supercell at one k-point, with the atoms held where r²SCAN left them after a search in PBEsol, and corrected for its size", "program": "VASP 6.6.1, with our DFT code for the band gap and the permittivities, our DFT code for the step to the valence-band top, and pydefect 0.10.1 for the correction", "known_error": "Twenty donors' levels were 0.13 eV from measured ones on average, but the eight deeper than 0.1 eV were 0.3 off and the worst 1.2. Any check of this hybrid's levels against measurement, here or in the notes, used r²SCAN's step from the supercell's highest filled level to the valence-band top. None was repeated with the hybrid's own step, which is used here. That step is calculated in our DFT code, and is taken to be the same in VASP."}, "notes": ["Charges from +1 to −1 were calculated, in a supercell of 48 atoms whose images lie 10.3 Å apart. There, at one mean-value k-point, away from Γ, VASP relaxed twelve defect structures with PBEsol, and then, with r²SCAN, the best at each charge that the defect held. A relaxation stops, often at its first step in the second functional, once it is predicted to gain under 4 meV more in the first or 8 meV in the second, and that gain is counted. One that runs out of steps may have up to 50 meV left. The size correction (after Kumagai and Oba) uses a static permittivity of 11.8.", "Only the nearest neighbours are listed, so longer bonds may be left out.", "The remaining notes are on the crystal's structure and ground state.", "r²SCAN puts Cu's and Ag's filled d levels too high, so such a compound's gap is typically 0.6 to 1.1 eV too narrow, and can close."], "structure": {"cell": {"a": 5.515, "c": 10.827}, "sites": [["Cu", "2a", 0, 0, 0], ["Cu", "2c", 0, 0.5, 0.25], ["In", "2b", 0, 0, 0.5], ["B", "2d", 0, 0.5, 0.75], ["Se", "8g", 0.2059, 0.2615, 0.8579]], "relaxed_in": "r²SCAN", "starting_structure": "a calculated one from the Open Quantum Materials Database"}, "values": {"host_band_gap_eV": 1.72, "stable_charges": [1, 0, -1], "transition_levels": [{"charges": "+1/0", "above_valence_band_eV": 1.15, "below_conduction_band_eV": 0.57}, {"charges": "0/-1", "above_valence_band_eV": 1.43, "below_conduction_band_eV": 0.28}]}, "ground_state": {"method": "r²SCAN", "program": "our DFT code", "energy_above_hull_meV_per_atom": 51, "magnetic_order": "none"}, "notes_on_the_results": {"notes": ["VASP then ran HSE06 on three of the defect's structures and on the perfect cell, with the atoms held. Those are the states that were stable in r²SCAN or might become so, and the hybrid hasn't tested any other charge. The valence-band top is the perfect cell's highest level, moved by HSE06's own step from its k-point to the true top, and the gap of 1.7 eV is HSE06's by our DFT code. The step from the perfect cell's highest filled level to the valence-band top is 0.19 eV, by two HSE06 runs in our DFT code on r²SCAN's structures: the perfect supercell at its one k-point, and the crystal's own cell on a k-mesh. Having only one k-point shifts that level, usually downwards through the exact exchange, and counting the step from it cancels that error.", "As the Fermi level rises through the gap, the defect's charge goes from +1 to 0, then −1. (+1/0) lies 1.15 eV above the valence-band top and 0.57 eV below the conduction-band bottom. (0/−1) lies 1.43 eV above the valence-band top and 0.28 eV below the conduction-band bottom.", "Counting from the valence-band top, the study from r²SCAN's energies, in the same gap, has (+1/0) at 1.14 eV; (0/−1) at 1.48 eV.", "At a charge of +1, it has 4 Se at 2.60 Å, where In had 4 Se at 2.59 Å. At a charge of 0, with one unpaired electron and 81% of the atoms' spin on one Sn and four Se, it has 4 Se at 2.71 Å, where In had 4 Se at 2.59 Å. At a charge of −1, it has 4 Se at 2.71 to 3.14 Å and 2 Cu at 2.97 to 3.03 Å, where In had 4 Se at 2.59 Å, and lies 0.9 Å off the site."]}, "run_times": {"this_property": ["Our DFT code, r²SCAN single point (8 atoms, 4×4×4 k-mesh): 8 s on 4 vCPUs (AMD EPYC).", "Our DFT code, HSE06 single point with band energies (8 atoms, 5×5×5 k-mesh, bands at 2 k-points): 72 s on 16 vCPUs (AMD EPYC).", "Our DFT code, r²SCAN single point with band energies (8 atoms, 128 k-points, bands at 4 k-points): 11 s on 4 vCPUs (AMD EPYC).", "Our DFT code, r²SCAN DFPT Γ-point phonons, permittivity and Born charges with their ground state (8 atoms, 128 k-points, 432-point k-mesh for the density and further k-points of its own for the field's response): 2.2 min on 16 vCPUs (AMD EPYC).", "pydefect, finite-size charge corrections, 18 runs: 2 to 4 s each on 4 vCPUs, summing to 42 s.", "Our DFT code, HSE06 single point of the perfect supercell for the step to the valence-band top (48 atoms, 1 k-point): 36 s on 16 vCPUs (Intel Xeon).", "Our DFT code, HSE06 single point with band edges for the step to the valence-band top (8 atoms, 125 k-points): 37 s on 16 vCPUs (Intel Xeon).", "Its runs, timed or not, include those on the perfect crystal, and the semilocal search for the defect's structures."]}}